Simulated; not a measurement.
{"formula": "La3NiInS7", "space_group": "P6_3", "property": "effective masses", "method": {"name": "r²SCAN without spin–orbit coupling or phonons, as the bare bands' conductivity masses, averaged over each edge's carriers at 300 K", "program": "The DFT code and BoltzTraP2 26.3.1", "known_error": "We have no test on magnets or on bands as narrow as its electrons' and holes', whose masses depend strongly on the functional, and whose real carriers often hop as small polarons."}, "notes": ["A carrier's mass is the harmonic mean over directions.", "The distance to the next band is the least at one k-point, among the states within 0.1 eV of the edge.", "Spin–orbit coupling on its heavy atoms can change the masses markedly.", "The moments are held in their order, which a real crystal may have lost at 300 K. Another order, even of nearly the same energy, can halve or double a heavy mass.", "The remaining notes are on the crystal's structure and ground state.", "r²SCAN can choose the wrong magnetic order, or give one to a crystal that really has none."], "caution": "Some of these results are doubtful; see the notes after them.", "values": {"electron_mass_mₑ": 8.1, "electron_masses_by_direction_mₑ": {"in the ab plane": 9.8, "along c": 6.1}, "electron_density_of_states_mass_mₑ": 8.6, "effective_density_of_conduction_states_at_300_K_per_cm3": 6.3e+20, "conduction_bottom_at": "L", "distance_to_the_next_conduction_band_of_its_spin_eV": 0.0, "hole_mass_mₑ": 3.4, "hole_masses_by_direction_mₑ": {"in the ab plane": 3.3, "along c": 3.5}, "hole_density_of_states_mass_mₑ": 10, "effective_density_of_valence_states_at_300_K_per_cm3": 7.9e+20, "valence_top_at": "M", "distance_to_the_next_valence_band_of_its_spin_eV": 0.0}, "structure": {"cell": {"a": 10.111, "c": 6.391}, "sites": [["La", "6c", 0.1541, 0.3734, 0], ["Ni", "2a", 0, 0, 0.3247], ["In", "2b", "1/3", "2/3", 0.4296], ["S", "2b", "1/3", "2/3", 0.806], ["S", "6c", 0.0809, 0.5642, 0.2648], ["S", "6c", 0.0939, 0.2203, 0.5874]], "relaxed_in": "r²SCAN", "starting_structure": "a measured one from the Crystallography Open Database"}, "ground_state": {"method": "r²SCAN", "program": "dft", "energy_above_hull_meV_per_atom": 8, "magnetic_order": "antiferromagnetic"}, "notes_on_the_results": {"notes": ["HSE06 puts the valence top at Γ, so the holes' masses may differ from these.", "The gap of these bands, 1.70 eV, is well under HSE06's, 2.96, but HSE06 can overstate the gaps of such compounds, so either may be the nearer.", "The remaining notes are on the crystal's structure and ground state.", "Without a U, the gap in r²SCAN of a compound with moments on an open d shell can be several times too narrow."]}, "run_times": {"this_property": ["r²SCAN single point with band energies, 6 runs (24 atoms, 96 k-points, spin-polarised): from 36 s (bands at 1 k-point) to 5.1 min (bands at 320 k-points) on 16 vCPUs (AMD EPYC), summing to 18 min.", "BoltzTraP2, band interpolation and Boltzmann transport (24 atoms, 14 bands, 413 irreducible k-points): 5 s on 4 vCPUs (Intel Xeon).", "Together these used 4.7 vCPU-hours."]}}